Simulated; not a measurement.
{"subject": "A step of wet etching: the In–N bond of In(OH)₂(H₂O)–NH₂, attacked in water by water, with 3 further water molecules", "context": "The cluster is a free molecule that stands for one site of InN, with no lattice to hold it. A metal starts with at most four neighbours here, fewer than it has in many solids, and so may react far more easily than its film. Its levels include its uptake of water, which is taken to be fast, so they aren't like for like with a nonmetal's. It can take up only the case's own few waters, which it shares with any second metal, so it may still have too few. The etchant is met in rinses and every aqueous bath. Clusters and etchants are crossed systematically, so this needn't be a workable etch, and one step's rate isn't a film's etch rate.", "cluster_smiles": "[OH][In:1]([OH])(<-[OH2])[NH2:2]", "etchant_smiles": "[OH2:3]", "numbered_atoms": "1 is the centre, 2 leaves it, and 3 or an atom like it attacks. Protons on N, O, S and halogens are free to move, so the names are of the starting forms.", "total_charge": 0, "method": {"search": "A learned potential (OrbMol-v2), with a correction for the solvent that we fitted to DFT, searched at random for the complexes, intermediates and saddles, with protons passing directly or by way of the other molecules. It kept only paths on which the named etchant breaks the named bond, though a water may bind the centre too, and which leave the cluster's other bonds whole. So an attack by another of the molecules, on another bond or on a capping group may be faster. Most of that search ran on a quicker network that we taught to copy the potential, which then refined the lowest. A second search tried more of the waters on each metal, and other ways of sharing them and their protons, at the minima and saddles of the likelier paths, and a third did so again at those that then seemed to decide the barrier. DFT converged those that seemed clearly lower, and ωB97M-V chose among them. B3LYP-D4 binds each of a metal's ligands about 10 kJ/mol more weakly than ωB97M-V. That, and its liking for H₃O⁺, were then allowed for in choosing those forms, the paths and the side wells. All structures are closed shells, so no path by way of radicals, or of the solid's own electrons and holes, was searched.", "structures_and_vibrations": "B3LYP-D4 in PySCF, in a C-PCM continuum of water with SMD's radii (but at least 2 Å for metals), then converged the lowest candidates, followed each saddle downhill to both its ends by relaxations in short steps, and gave the vibrations, by differences of its forces. Its basis is def2-SVP on H to F, and def2-TZVP on heavier atoms without the main groups' f functions, with diffuse functions on N, chalcogens and halogens. Every structure, vibration and energy here is from DFT or beyond. ", "energies": "Final energies are single points by PySCF, in the def2-TZVPD basis with density fitting, in SMD's continuum of water at 25 °C, with SMD18's radii for Br and I and at least 2 Å for each metal. Elements past Kr have def2's scalar-relativistic core potentials, and there is no other relativity, no spin–orbit coupling and no counterpoise correction. The second continuum is C-PCM, with 1.2 times the van der Waals radii (1.32 Å for H, and at least 2.4 Å for metals) and no surface tensions. The values in a vacuum are on the same structures. There most ions with two or more negative charges don't bind their last electrons, which only the basis holds in. CCSD(T) is a composite estimate of its basis limit in a vacuum, with ωB97M-V's solvation energy added: Hartree–Fock in quadruple zeta, MP2's correlation extrapolated from triple and quadruple zeta (both by PySCF), and Psi4's DLPNO-CCSD(T) less its local MP2 in triple zeta, with its normal cut-offs, but for a tight one on pairs and looser ones on triples. The bases are jun-cc-pV(n+d)Z for H, B to F and Al to Cl, cc-pwCVnZ for the d block, and aug-cc-pwCVnZ less its highest diffuse shell for the heavier p block, with core potentials from Cu on. The d block's outer cores and the heavier p block's d shells are correlated, and other cores are frozen. On 14 small reactions of ours, the local approximation was 0.014 eV (0.6% of their mean size) from canonical CCSD(T) on average, and at most 0.04 eV (3%), and bound every complex a little too weakly.", "charges_and_bond_orders": "Charges, Wiberg's bond orders (both in intrinsic atomic orbitals) and frontier levels are ωB97M-V's in SMD. Atoms are numbered by their lines in that point's own structure, and angles are in degrees.", "free_energies": "A free energy adds to each method's energy the zero-point and thermal terms of a rigid rotor and harmonic oscillator, with Grimme's free-rotor entropy for soft modes, at 1 mol/L. Each state is the lowest arrangement that was found for it, with no symmetry number or entropy of conformers, so values are for one bond. Changes of conformer and of hydrogen bonds, the moves of protons away from an intermediate's centre or within the reactants' and products' complexes, and a metal's uptake of water are all taken to be fast.", "barriers_and_rates": "The barrier is the largest rise in free energy along the path, from the separate reactants, their complex, or any intermediate that is reached before that rise's top. B3LYP-D4, with estimated thermal terms, judges which minima off the path are so reached. But where such a minimum seemed deep enough to raise the barrier, and its way in lay within about 30 kJ/mol of that top, ωB97M-V at 25 °C settles it for all methods. Every method's barrier is along the path that is lowest by ωB97M-V, which needn't be its own lowest. Rates are Eyring's, with no tunnelling or recrossing. The continuum is that of pure water at 25 °C at every temperature, which is a rough stand-in for a hot or concentrated bath, and its own entropy is counted in the energy. Bringing molecules together costs a gas's entropy here, so a barrier from the separate reactants probably grows too fast with temperature, by roughly 15 kJ/mol in 100 K, and these rates give no reliable activation energy."}, "known_errors": "These calculations missed their check against measurements, in every method. On 31 measured rates of molecules in water, ωB97M-V's barriers are 13 kJ/mol (17%) off on average, which is over a hundredfold in rate. It orders 49 of 53 clearly different pairs of molecules' rates rightly, but its differences are about as far off as the measured ones are large. Against 19 etch rates of Si, Ge and their compounds, each taken as one site's barrier, it's 27 kJ/mol (30%) off, and orders only 16 of 21 clear pairs rightly, so it doesn't predict selectivities. Its 22 activation energies are 30 kJ/mol (51%) too low on average. No molecule tested an oxidation, fluoride's attack on Si, or any bond of Si or Ge but Si–O, and nothing tested HfO₂, ZrO₂, a low-k film or any III–V compound but AlN. For metals, ωB97M-V's barriers are 15 kJ/mol (29%) too low on average for eight exchanges on dissolved Al and Ga. Against nine etch rates of metals' oxides they are 44 (54%) too low, and order only 8 of 14 clear pairs rightly. In our own tests, three new searches in place of the one, with an earlier and less thorough way of following them up, moved 102 barriers by 4 kJ/mol (6%) on average, 13 of them by over 10, and by at most 26. Converging and vibrating the structures again in a triple-zeta basis on every atom moved 21 smaller cases' barriers by 1.2 kJ/mol (1.4%) on average, and by at most 4. The forces leave out the grid's response. Adding it, on a finer grid, moved 34 structures' free energies by 0.3 kJ/mol on average (0.4% of a typical barrier), and by at most 3.", "separate_reactants": {"about": "The zero of every level is the cluster alone at 1 mol/L, and the etchant together with its waters at 13.8 mol/L, which is pure water's 55.3 shared among such clusters, each in the continuum. The cluster's form has NH₃(In) and OH(In) in place of the named form's NH₂(In) and OH₂(In), since none was found that is clearly lower by ωB97M-V. Its metal has taken up no more water there, so the other levels include any that it then binds.", "cluster": {"centre": "In2", "centre's_charge": 1.64, "centre's_neighbours": [{"atoms": "In2–N1", "group": "NH₃, which leaves", "length_ang": 2.239, "bond_order": 0.36, "charge": -0.82, "hydrogen_bonds_accepted": 0}, {"atoms": "In2–O3", "group": "OH", "length_ang": 2.061, "bond_order": 0.58, "charge": -1.01, "hydrogen_bonds_accepted": 0, "angle_from_the_leaving_atom": 106}, {"atoms": "In2–O4", "group": "OH", "length_ang": 2.062, "bond_order": 0.59, "charge": -1.01, "hydrogen_bonds_accepted": 0, "angle_from_the_leaving_atom": 98}, {"atoms": "In2–O5", "group": "OH", "length_ang": 2.063, "bond_order": 0.58, "charge": -1.01, "hydrogen_bonds_accepted": 0, "angle_from_the_leaving_atom": 107}], "highest_filled_eV": -10.508, "lowest_empty_eV": 0.161}, "etchant_with_its_waters": {"molecules": "4 H₂O", "highest_filled_eV": -11.552}}, "mechanism": "hydrolysis, in which the metal's uptake of water isn't counted as a step of its own", "lowest_path_found": [{"point": "the reactants' complex", "molecules": "InH₈NO₄ + 3 H₂O", "free_energy_at_25_C_kJ_per_mol": {"ωB97M-V": -3.0, "PBE0-D3(BJ)": -2.1, "r²SCAN-D4": -13.2, "LC-ωPBE-D3(BJ)": 1.4, "ωB97M-V in C-PCM": -14.9}, "energy_without_thermal_terms_by_ωB97M-V_kJ_per_mol": -67.5, "centre": "In2", "centre's_charge": 1.59, "centre's_neighbours": [{"atoms": "In2–N5", "group": "NH₃, which leaves", "length_ang": 2.293, "bond_order": 0.34, "charge": -0.81, "hydrogen_bonds_accepted": 0}, {"atoms": "In2–O1", "group": "OH", "length_ang": 2.109, "bond_order": 0.47, "charge": -0.91, "hydrogen_bonds_accepted": 2, "angle_from_the_leaving_atom": 95}, {"atoms": "In2–O3", "group": "OH", "length_ang": 2.072, "bond_order": 0.58, "charge": -1.01, "hydrogen_bonds_accepted": 0, "angle_from_the_leaving_atom": 90}, {"atoms": "In2–O4", "group": "OH", "length_ang": 2.09, "bond_order": 0.52, "charge": -0.96, "hydrogen_bonds_accepted": 1, "angle_from_the_leaving_atom": 96}, {"atoms": "In2–O6", "group": "OH₂", "length_ang": 2.338, "bond_order": 0.26, "charge": -0.76, "hydrogen_bonds_accepted": 0, "angle_from_the_leaving_atom": 180}]}, {"point": "saddle 1", "what": "Between the two ends of its descents, In2–N5 breaks.", "unstable_mode_per_cm": "166i", "that_mode_mostly_changes": ["In2–N5"], "free_energy_at_25_C_kJ_per_mol": {"ωB97M-V": 38.6, "PBE0-D3(BJ)": 35.4, "r²SCAN-D4": 27.9, "LC-ωPBE-D3(BJ)": 42.7, "ωB97M-V in C-PCM": 28.4}, "energy_without_thermal_terms_by_ωB97M-V_kJ_per_mol": -13.6, "centre": "In2", "centre's_charge": 1.61, "centre's_neighbours": [{"atoms": "In2–N5", "group": "NH₃, which leaves", "length_ang": 2.981, "bond_order": 0.1, "charge": -0.84, "hydrogen_bonds_accepted": 1}, {"atoms": "In2–O1", "group": "OH", "length_ang": 2.067, "bond_order": 0.55, "charge": -0.94, "hydrogen_bonds_accepted": 1, "angle_from_the_leaving_atom": 76}, {"atoms": "In2–O3", "group": "OH", "length_ang": 2.08, "bond_order": 0.53, "charge": -0.94, "hydrogen_bonds_accepted": 1, "angle_from_the_leaving_atom": 164}, {"atoms": "In2–O4", "group": "OH", "length_ang": 2.051, "bond_order": 0.61, "charge": -0.99, "hydrogen_bonds_accepted": 0, "angle_from_the_leaving_atom": 77}, {"atoms": "In2–O6", "group": "OH₂", "length_ang": 2.192, "bond_order": 0.32, "charge": -0.76, "hydrogen_bonds_accepted": 0, "angle_from_the_leaving_atom": 64}], "other_imaginary_modes_counted_as_real_per_cm": ["34i"]}, {"point": "the products' complex", "molecules": "InH₄O₄⁻ + NH₄⁺ + 3 H₂O", "free_energy_at_25_C_kJ_per_mol": {"ωB97M-V": 16.6, "PBE0-D3(BJ)": 8.4, "r²SCAN-D4": 4.2, "LC-ωPBE-D3(BJ)": 16.2, "ωB97M-V in C-PCM": 7.7}, "energy_without_thermal_terms_by_ωB97M-V_kJ_per_mol": -41.4, "centre": "In2", "centre's_charge": 1.61, "centre's_neighbours": [{"atoms": "In2–N5", "group": "NH₄, which leaves", "length_ang": 3.733, "bond_order": 0, "charge": -0.63, "hydrogen_bonds_accepted": 0}, {"atoms": "In2–O1", "group": "OH", "length_ang": 2.098, "bond_order": 0.48, "charge": -0.9, "hydrogen_bonds_accepted": 2}, {"atoms": "In2–O3", "group": "OH", "length_ang": 2.064, "bond_order": 0.6, "charge": -1.0, "hydrogen_bonds_accepted": 0}, {"atoms": "In2–O4", "group": "OH", "length_ang": 2.08, "bond_order": 0.53, "charge": -0.96, "hydrogen_bonds_accepted": 1}, {"atoms": "In2–O7", "group": "OH", "length_ang": 2.086, "bond_order": 0.52, "charge": -0.96, "hydrogen_bonds_accepted": 1}]}], "barrier": {"at_25_C_kJ_per_mol": {"ωB97M-V": 41.7, "PBE0-D3(BJ)": 37.5, "r²SCAN-D4": 41.0, "LC-ωPBE-D3(BJ)": 42.7, "ωB97M-V in C-PCM": 43.2}, "range_over_the_methods_kJ_per_mol": 5.7, "that_range_as_percent_of_ωB97M-V's_barrier": 14, "by_ωB97M-V_it_runs": "from the reactants' complex to saddle 1", "its_parts_by_ωB97M-V_kJ_per_mol": {"energy_in_a_vacuum": 12.6, "the_continuum": 41.3, "zero_point_energy": -8.9, "thermal_enthalpy": 0.9, "minus_T_times_entropy": -4.3}, "the_same_rise_by_the_structures'_B3LYP-D4_kJ_per_mol": 40.3}, "rates": [{"celsius": 25, "barrier_by_ωB97M-V_kJ_per_mol": 41.7, "log10_of_the_rate_per_second_in_pure_water": {"ωB97M-V": 5.5, "PBE0-D3(BJ)": 6.2, "r²SCAN-D4": 5.6, "LC-ωPBE-D3(BJ)": 5.3, "ωB97M-V in C-PCM": 5.2}}, {"celsius": 80, "barrier_by_ωB97M-V_kJ_per_mol": 48.0, "log10_of_the_rate_per_second_in_pure_water": {"ωB97M-V": 5.8, "PBE0-D3(BJ)": 6.2, "r²SCAN-D4": 6.8, "LC-ωPBE-D3(BJ)": 5.2, "ωB97M-V in C-PCM": 6.5}}, {"celsius": 160, "barrier_by_ωB97M-V_kJ_per_mol": 61.6, "log10_of_the_rate_per_second_in_pure_water": {"ωB97M-V": 5.5, "PBE0-D3(BJ)": 5.9, "r²SCAN-D4": 6.8, "LC-ωPBE-D3(BJ)": 5.0, "ωB97M-V in C-PCM": 6.8}}], "net_reaction": {"about": "That bond's reaction with the neutral reagent, between separate molecules in the continuum with no explicit water, each at 1 mol/L but for water, which is pure. The form of [NH2][In]([OH])([OH])<-[OH2] that is used has NH₃(In) and OH(In) in place of the named form's NH₂(In) and OH₂(In), since none was found that is clearly lower by ωB97M-V. Against eight measured equilibria, ωB97M-V's net reactions are 28 kJ/mol (109%) too favourable for the four in which HF replaces a borate's OH, and 6 (47%) off on average for the rest.", "smiles": "O + [NH2][In]([OH])([OH])<-[OH2] >> N + [OH][In]([OH])([OH])<-[OH2]", "free_energy_at_25_C_kJ_per_mol": {"ωB97M-V": 33.6, "PBE0-D3(BJ)": 36.9, "r²SCAN-D4": 33.9, "LC-ωPBE-D3(BJ)": 38.6, "CCSD(T)": 34.4, "ωB97M-V in C-PCM": 35.2}, "energy_without_thermal_terms_by_ωB97M-V_kJ_per_mol": 47.5}, "starts_in_the_search": 10743, "series": ["In(OH)₂(H₂O) bound to an element of group V, in which what changes is the group that leaves", "M(OH)₂(H₂O)–NH₂, in which what changes is the element M", "In(OH)₂(H₂O)–NH₂ with each etchant"], "structures_ang": {"the separate cluster": ["N 0.148 1.613 0.487", "In 0.046 -0.521 -0.181", "O 1.278 -0.662 -1.828", "O 0.830 -1.400 1.512", "O -1.914 -0.905 -0.695", "H 1.111 1.894 0.700", "H -0.203 2.255 -0.230", "H 0.738 -0.627 -2.633", "H 0.808 -2.365 1.423", "H -0.407 1.770 1.335", "H -2.436 -1.052 0.109"], "the reactants' complex": ["O 1.311 0.477 -0.087", "In -0.099 -0.682 0.969", "O -0.381 -0.354 2.995", "O -1.405 -1.829 -0.191", "N 1.359 -2.389 1.435", "O -1.581 1.064 0.499", "O 0.417 2.948 0.389", "O 0.550 0.705 -2.650", "O -2.094 0.043 -2.003", "H 2.221 0.180 0.061", "H -1.024 0.360 3.118", "H 2.146 -2.068 2.006", "H -0.991 -2.666 -0.447", "H 0.899 -3.143 1.953", "H 1.753 -2.803 0.585", "H -1.885 0.887 -0.427", "H -1.028 1.883 0.448", "H 0.912 2.106 0.187", "H 0.462 3.474 -0.423", "H 0.884 0.632 -1.711", "H 0.678 1.635 -2.890", "H -1.211 0.309 -2.351", "H -1.892 -0.768 -1.465"], "saddle 1": ["O 1.548 -0.446 0.988", "In 0.627 -0.992 -0.781", "O 1.368 0.330 -2.206", "O 0.565 -2.951 -1.383", "N -1.005 -2.299 1.344", "O -1.459 -0.331 -0.652", "O 0.164 1.417 2.311", "O 0.450 2.794 -1.785", "O -1.369 2.141 0.151", "H 2.413 -0.056 0.788", "H 1.155 0.019 -3.100", "H 1.205 3.330 -1.501", "H 1.034 -3.032 -2.228", "H -0.106 -2.712 1.602", "H -1.625 -3.082 1.124", "H -1.501 0.639 -0.342", "H -1.698 -0.891 0.122", "H -0.349 0.963 2.997", "H 0.682 0.695 1.849", "H 0.826 1.883 -1.968", "H -0.706 2.476 -0.505", "H -1.370 -1.867 2.197", "H -0.850 1.975 0.977"], "the products' complex": ["O 0.673 1.517 0.178", "In -1.308 1.312 -0.480", "O -1.968 3.219 -0.914", "O -2.388 0.212 0.918", "N 0.337 -1.999 -0.992", "O -0.657 -1.737 1.664", "O -1.318 -0.068 -2.045", "O 1.283 0.142 2.404", "O 2.478 -0.097 -0.997", "H 0.929 2.452 0.209", "H -2.887 3.181 -1.220", "H 1.264 -1.527 -0.998", "H -2.625 0.767 1.677", "H 0.395 -2.926 -1.422", "H -0.001 -2.064 -0.005", "H -1.348 -1.060 1.426", "H 0.079 -1.184 2.013", "H -0.330 -1.369 -1.517", "H -0.954 0.332 -2.849", "H 2.201 -0.146 2.291", "H 1.086 0.694 1.596", "H 3.204 -0.201 -0.365", "H 1.853 0.552 -0.570"]}, "run_times": ["search by a learned potential (OrbMol-v2) plus a model of solvation, 8 runs (11 to 23 atoms): 42 to 1,552 s each on 16 vCPUs (AMD EPYC, Intel Xeon).", "convergence of saddles, with the descents to their ends, by B3LYP-D4 in C-PCM water, in PySCF (23 atoms): 335 s on 8 vCPUs (AMD EPYC).", "relaxation of the lowest candidates by B3LYP-D4 in C-PCM water, in PySCF, 3 runs (23 atoms): 140 to 308 s each on 8 vCPUs (AMD EPYC, Intel Xeon).", "vibrations by B3LYP-D4 in C-PCM water, in PySCF, 3 runs (23 atoms): 594 to 652 s each on 16 vCPUs (AMD EPYC, Intel Xeon).", "def2-TZVPD single points in PySCF, in four functionals in SMD water, and in ωB97M-V also in C-PCM and a vacuum, 9 runs (3 to 23 atoms): 14 to 682 s each on 4 vCPUs (AMD EPYC, Intel Xeon).", "relaxation of the lowest candidates by B3LYP-D4 in C-PCM water, in PySCF, 5 runs (3 to 12 atoms): 17 to 154 s each on 4 vCPUs (AMD EPYC, Intel Xeon).", "vibrations by B3LYP-D4 in C-PCM water, in PySCF, 5 runs (3 to 12 atoms): 7 to 235 s each on 4 vCPUs (AMD EPYC, Intel Xeon).", "search by a learned potential (OrbMol-v2) plus a model of solvation, 3 runs (3 to 10 atoms): 10 to 211 s each on 4 vCPUs (AMD EPYC)."]}